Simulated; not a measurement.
{"property": "capture of carriers at a defect's level", "host": "diamond", "formula": "C", "space_group": "Fd-3m", "defect": "As on a site of C next to As on a site of C", "symbol": "As_C–As_C", "level": "(+2/+1)", "series": ["Capture at the levels of As_C–As_C in diamond", "Capture at the (+2/+1) level of As_C in diamond, alone and with a neighbouring defect"], "method": "Every value is calculated by DFT, and not measured, in our plane-wave PAW DFT code. Each is under its method's name: the screened hybrid HSE06; DD-r²SCAN, which is r²SCAN with a share of 1/ε∞ = 0.173 of unscreened exact exchange; the middle-range hybrid HISS; or plain r²SCAN, whose gap is too narrow. The cell has 216 sites, on r²SCAN's lattice, with a shifted 2×2×2 k-mesh and smooth cutoffs centred on 390 eV (HSE06, DD-r²SCAN, HISS and r²SCAN). Each charge's start came from a search of many sites, shapes and spins in r²SCAN and HSE06, on an earlier build. HSE06 relaxed those starts. To find two states that a downhill path joins, one charge's structure is then given the other charge and relaxed. Each method relaxed both states at those spins, and followed each along the line through the minima, with closed shells kept unpolarised. Lower electronic states were searched for at both minima's structures, and not at the other points. The points take a looser SCF tolerance than the default, which moved a test's energy by under 0.2 meV. Where the carrier leaves its orbital on the defect, the difference of the two curves is extended as a straight line. Levels have Kumagai and Oba's correction (Phys. Rev. B 89, 195205), and count from that method's own band edges. Cross-sections follow Alkauskas, Yan and Van de Walle (Phys. Rev. B 90, 075202), on each method's anharmonic curves. All take HSE06's electron–phonon coupling with the bands within 26 meV of the edge, uncorrected for the cell's charge, and a point charge's Sommerfeld factor at HSE06's harmonic mean mass. That analysis is by our own code. There is no spin–orbit coupling, dispersion term, vibrational entropy or narrowing of the gap by vibrations.", "lab_check": {"result": "This kind missed most of the marks that were set before it was compared with measurements. Only its levels passed. The figures are HSE06's, mostly for Si, Ge and GaN, and no gate oxide or silicon nitride was checked.", "levels": "Passed in HSE06 and DD-r²SCAN, and missed in the other two. 55 of 57 were found, and missed by 0.13 eV on average (10% of the gap), and by up to 0.67. DD-r²SCAN's missed by 0.13, HISS's by 0.18 and r²SCAN's by 0.28. Differences within a host missed by 0.14 eV, which is 90% of their mean size, though those over 0.2 eV had the right sign in 93% of pairs. The only three in oxides (Ga₂O₃ and ZnO) were all about 0.4 eV too shallow (34 to 71% of their depth). HSE06's gaps of GaN and AlN are 8% too narrow, and the other hybrids' 5 to 16% too wide. Oxides' gaps may be further off.", "relaxation_energies": "Missed. 20 were too large by 0.17 eV on average (53% of the measured mean), as an offset and not a factor, and the other hybrids' were larger still. In GaN about 0.07 eV of that comes from how the measured ones are defined. Changes within a host were good to 28%, and those over 0.1 eV had the right sign in 96% of pairs. Ten phonon energies were 37% too low, largely as they leave out the ions beyond the cell.", "light": "Missed. All 16 energies were too low, by 0.45 eV on average (17%; DD-r²SCAN's missed by 12% and HISS's by 11%) and by up to 1.3 in ZnO, though changes over 0.2 eV within a host all had the right sign. Ten widths in GaN were within 11% on average, but their order was unreliable.", "cross_sections": "Missed badly. 30 of 44 got a value. The 16 that release under three times their relaxation energy were off by a median factor of 10, and by up to 10⁵. The other 14 were off by a median factor of about 6,000, and by up to 10¹⁰ or more, nearly all too low, as were all 7 at attractive centres.", "barriers": "Missed. The cross-sections' own had a value for only 11, which missed by 0.02 eV on average, or as much as their size. Of the 16 classical barriers on the curves, 8 were under 0.1 eV, and the rest were 0.12 to 2.3 eV. So a high barrier or a small cross-section here doesn't show that the real capture is slow."}, "known_error": "A random sample, of 69 levels of 25 defects, was repeated in HSE06 in a cell about twice as large, at one k-point. In gaps over 2 eV the levels moved by 0.3% of the gap on average, the relaxation energies by 1.5% of their mean and the barriers by 5% of theirs. In narrower gaps those were 1.3%, 7% and 27%, the last mostly in a few cases. Cross-sections typically moved under twofold, but at worst by over 10⁵ (in Ge). By the later, fuller set of those repeats, about one in nine distances between the minima, and one in seven Huang–Rhys factors, moved by 10% or more. Searching 26 crossings in all coordinates changed their barriers by about 20% of their mean, and lowered 5 by over 0.1 eV. In a small cell, VASP's HSE06 repeated 172 sums of the two relaxation energies to 0.3% of their mean in the wider gaps, and to 0.5% in the narrower. In one more it ended in another electronic state, and was 55% higher. A barrier that rests on an extended curve is rough. Searching 61 defects again, with three times the random moves, found a lower state at 7 of their 183 stable charges (4%).", "definitions": "Q is the mass-weighted distance along the straight line from the higher charge's minimum (x = 0) to the lower's (x = 1). A charge's relaxation energy is its energy at the other's structure above its own minimum. Its phonon energy is from the cell's curvature along Q about that minimum, and its Huang–Rhys factor counts the phonons in its relaxation. A barrier on the curves is the least classical energy at which the two states meet, with the carrier at its band's edge. Tunnelling or a crossing off the line can make a real activation energy far lower, and a repulsive centre's field adds to it. Marcus's is (released − λ)²/4λ, for the mean relaxation energy λ, where the two are within twofold. A capture is inverted if it releases more than the final charge's relaxation energy. Light's energies are vertical ones, between the level and that band's edge. They're given where they lie in the gap and both charges keep the carrier on the defect, and don't show that it glows. A width is at half height, for a Gaussian. It takes one vibration along the line for all those in the cell, and so is narrower than they would give wherever soft and stiff ones both take part. A cross-section is for direct capture by many phonons alone, into one final structure, and is the coefficient over √(3kT/m), with the density-of-states mass. It leaves out capture through excited or hydrogen-like states, other vibrations, Auger capture and light, so a real one can be far larger. The carrier is taken to be in its band, though many oxides trap holes by themselves. A host's atom between the sites, with an empty site beside it, has sometimes just swung aside by about 1 Å, with its bonds whole. A small v is a vacancy.", "notes_with_values_in_HSE06_unless_they_name_another_method": ["Some of these results are doubtful; see the notes after them."], "band_gap_eV": {"HSE06": 5.29, "DD-r²SCAN": 5.59, "HISS": 6.02, "r²SCAN": 4.36}, "level_above_valence_band_eV": {"HSE06": 3.51, "DD-r²SCAN": 3.63, "HISS": 4.05, "r²SCAN": 2.88}, "distance_between_the_minima_u½Å": {"HSE06": 2.06, "DD-r²SCAN": 2.04, "HISS": 2.06, "r²SCAN": 1.97}, "longest_move_of_an_atom_Å": {"HSE06": 0.18, "DD-r²SCAN": 0.18, "HISS": 0.18, "r²SCAN": 0.17}, "states": [{"charge": 2, "net_spin_μB": 0, "structure_in_HSE06": "One As lies on a 4-fold site of C, with 3 C at 1.75 Å and 1 As at 2.04 Å. One As lies on a 4-fold site of C, with 3 C at 1.75 Å and 1 As at 2.04 Å. Those two atoms are 2.04 Å apart.", "relaxation_energy_eV": {"HSE06": 0.54, "DD-r²SCAN": 0.56, "HISS": 0.59, "r²SCAN": 0.51}, "phonon_energy_meV": {"HSE06": 33, "DD-r²SCAN": 34, "HISS": 34, "r²SCAN": 33}, "Huang_Rhys_factor": {"HSE06": 16.0, "DD-r²SCAN": 17.0, "HISS": 17.0, "r²SCAN": 15.0}}, {"charge": 1, "net_spin_μB": 1, "structure_in_HSE06": "One As lies on a 4-fold site of C, with 3 C at 1.76 Å and 1 As at 2.09 Å. One As lies 0.44 Å from a 4-fold site of C, with 6 C at 1.77 to 2.28 Å and 1 As at 2.09 Å. Those two atoms are 2.09 Å apart.", "relaxation_energy_eV": {"HSE06": 0.52, "DD-r²SCAN": 0.55, "HISS": 0.6, "r²SCAN": 0.41}, "phonon_energy_meV": {"HSE06": 35, "DD-r²SCAN": 36, "HISS": 37, "r²SCAN": 35}, "Huang_Rhys_factor": {"HSE06": 15.0, "DD-r²SCAN": 15.0, "HISS": 16.0, "r²SCAN": 12.0}}], "electron_capture": {"reaction": "As_C–As_C(+2) + e⁻ → As_C–As_C(+1)", "centre": "attractive", "energy_released_eV": {"HSE06": 1.79, "DD-r²SCAN": 1.96, "HISS": 1.97, "r²SCAN": 1.47}, "barrier_rests_on_an_extended_curve_in": "HSE06, DD-r²SCAN and HISS", "barrier_on_the_curves_eV": {"HSE06": "0.7 to 2.0, by where the extension begins", "DD-r²SCAN": "1.0 to 1.6, by where the extension begins", "r²SCAN": "not found, as the level stops moving"}, "Marcus's_barrier_eV": {"HSE06": 0.74, "DD-r²SCAN": 0.88, "HISS": 0.79, "r²SCAN": 0.56}, "emitted_light_eV": {"HSE06": 1.27, "DD-r²SCAN": 1.41, "HISS": 1.37, "r²SCAN": 1.06}, "its_width_at_0_K_eV": {"DD-r²SCAN": 0.25, "HISS": 0.28}, "absorbed_light_that_frees_the_carrier_eV": {"HSE06": 2.33, "DD-r²SCAN": 2.52, "HISS": 2.56, "r²SCAN": 1.98}, "doubts_on_the_cross_section": "An attractive centre often captures much faster through its hydrogen-like states.", "direct_multiphonon_cross_section_at_300_K_cm²": {"HISS": 2e-24}, "in_HSE06": {"coupling_eV_per_u½Å": 0.038, "coupling_taken_at": "As_C–As_C(+1)", "Sommerfeld_factor_at_300_K": 34.0}}, "hole_capture": {"reaction": "As_C–As_C(+1) + h⁺ → As_C–As_C(+2)", "centre": "repulsive", "energy_released_eV": {"HSE06": 3.51, "DD-r²SCAN": 3.63, "HISS": 4.05, "r²SCAN": 2.88}, "barrier_on_the_curves_eV": {"HSE06": "over 2.5", "DD-r²SCAN": "over 2.5", "HISS": "over 2.5", "r²SCAN": "over 2.5"}, "Marcus's_barrier_eV": {"HSE06": "over 2.5", "DD-r²SCAN": "over 2.5", "HISS": "over 2.5", "r²SCAN": "over 2.5"}, "emitted_light_eV": {"HSE06": 2.97, "DD-r²SCAN": 3.06, "HISS": 3.46, "r²SCAN": 2.37}, "its_width_at_0_K_eV": {"HSE06": 0.3, "DD-r²SCAN": 0.31, "HISS": 0.32, "r²SCAN": 0.3}, "absorbed_light_that_frees_the_carrier_eV": {"HSE06": 4.03, "DD-r²SCAN": 4.18, "HISS": 4.65, "r²SCAN": 3.3}, "doubts_on_the_cross_section": "In HSE06 the capture releases over three times its relaxation energy, where one vibration gives far too little, and other routes usually take over.", "direct_multiphonon_cross_section_at_300_K_cm²": {"HSE06": "under 1e-24", "DD-r²SCAN": "under 1e-24", "HISS": "under 1e-24", "r²SCAN": "under 1e-24"}, "in_HSE06": {"coupling_eV_per_u½Å": 0.039, "coupling_taken_at": "As_C–As_C(+1)", "Sommerfeld_factor_at_300_K": 0.00097}}, "agreement_between_methods": {"the_level_lies": {"in the gap's upper half": "HSE06, DD-r²SCAN, HISS and r²SCAN"}, "the_electron's_capture_is": {"inverted": "HSE06, DD-r²SCAN, HISS and r²SCAN"}, "the_hole's_capture_is": {"inverted": "HSE06, DD-r²SCAN, HISS and r²SCAN"}, "range_of_λ_among_the_hybrids_as_percent_of_its_mean": 12}, "atoms_in_HSE06": {"orbital_that_takes_the_carrier": "By Löwdin's projections at x = 0.5 and one k-point, which can make like atoms differ, it has 28% on As2 (mostly p), 8% on C2 (mostly p), 8% on C5 (mostly p), 8% on C1 (mostly p) and 6% on As1 (mostly s), and 8% on the half of the atoms that is furthest from the defect.", "bonds_and_near_distances_that_change_most_Å_from_+2_to_+1": ["C9–As2 2.415 → 2.277", "C8–As2 2.415 → 2.277", "C7–As2 2.415 → 2.277", "As1–As2 2.045 → 2.091", "C2–As2 1.746 → 1.772", "C1–As2 1.746 → 1.772"], "columns": "atom | place at x = 0, in Å from the defect's middle | move to x = 1, in Å | moments at x = 0 and 1, in μB", "nearest_atoms": ["As1 | 0.59 -0.59 0.59 | -0.08 0.08 -0.08 | 0.00 0.02", "As2 | -0.59 0.59 -0.59 | -0.10 0.10 -0.10 | 0.00 0.26", "C1 | -1.50 -0.60 -1.50 | 0.00 -0.07 0.00 | 0.00 0.08", "C2 | -1.50 1.50 0.60 | 0.00 0.00 0.07 | 0.00 0.08", "C3 | 1.50 -1.50 -0.60 | -0.01 0.01 0.01 | 0.00 0.00", "C4 | -0.60 -1.50 1.50 | 0.01 0.01 -0.01 | 0.00 0.00", "C5 | 0.60 1.50 -1.50 | 0.07 0.00 0.00 | 0.00 0.08", "C6 | 1.50 0.60 1.50 | -0.01 -0.01 -0.01 | 0.00 0.00", "C7 | -2.29 0.43 -2.29 | 0.00 -0.03 0.00 | 0.00 0.03", "C8 | -0.43 2.29 -2.29 | 0.03 0.00 0.00 | 0.00 0.03", "C9 | -2.29 2.29 -0.43 | 0.00 0.00 0.03 | 0.00 0.03"]}, "curves_in_HSE06": {"columns": "x | Q in u½Å | the cell's energy in eV above its own minimum, of As_C–As_C(+2) | of As_C–As_C(+1). Brackets mark a point that the curve leaves out, as one charge's electrons are changing their state there or before it, and a dash one that wasn't obtained.", "points": ["-2.12 | -4.36 | 2.612 | –", "-1.57 | -3.24 | 1.410 | –", "-1.04 | -2.15 | 0.607 | –", "-0.51 | -1.05 | 0.142 | (0.402)", "0.00 | 0.00 | 0.000 | (0.521)", "0.25 | 0.51 | 0.034 | 0.315", "0.50 | 1.03 | 0.135 | 0.147", "0.75 | 1.54 | 0.303 | 0.038", "1.00 | 2.06 | 0.539 | 0.000", "1.48 | 3.05 | 1.188 | 0.156", "1.94 | 3.99 | 2.044 | 0.613", "2.41 | 4.95 | 3.160 | 1.406", "2.89 | 5.95 | 4.604 | 2.599"]}, "host_crystal": {"primitive_cell_Å": ["0.0000 1.7799 -1.7799", "-1.7799 -1.7799 0.0000", "0.0000 1.7799 1.7799"], "supercell_matrix": [[-3, 0, 3], [-3, 0, -3], [-3, -6, -3]], "nearest_image_Å": 10.7, "means_over_directions_in_r²SCAN": {"optical_permittivity": 5.78, "static_permittivity": 5.78}, "masses_of_one_band_and_valley_in_HSE06": {"electron": {"density_of_states": 0.48, "harmonic_mean": 0.37}, "hole": {"density_of_states": 0.61, "harmonic_mean": 0.33}}}, "notes_on_the_results": {"notes_with_values_in_HSE06_unless_they_name_another_method": ["As_C–As_C(+1) is never the lowest charge if another defect of the same atoms counts at 0 (a negative U), by at least 0.50 eV: +2 and 0 are equal at 3.01 eV from the valence band's edge.", "In the search for starts this pair at +2 and +1 lay above its separated parts at every Fermi level, so there it isn't bound, and would last only while they can't move.", "In HSE06 the range of the electron's barrier includes an extension from a point at which two orbitals seem to mix, which tends to be too high.", "In HSE06 the curves leave out one or more points at or between the minima, from where the energy or slope breaks from their trend, so barriers beyond that are less sure.", "In r²SCAN the level stops moving along the line before it reaches the conduction band. An excited state, which an extended curve may follow, or other motions could still take it there, so this doesn't show that electrons are captured slowly.", "In r²SCAN the carrier changes its orbital on the defect between the minima. The curves keep to one orbital, so barriers beyond that change are less sure."]}, "run_times": ["HSE06 relaxation and search for lower electronic states in our DFT code, 3 runs (216 atoms): 24 to 31 s each on one H100.", "HSE06 in our DFT code: both charges' relaxations, the points of both curves, and the searches for lower electronic states (216 atoms): 222 s on one H100.", "HSE06 relaxation of the perfect supercell, and band edges in the primitive cell, in our DFT code (216 atoms): 9 s on one H200.", "HSE06 electron–phonon couplings with the band edges in our DFT code (216 atoms): 125 s on one H100.", "DD-r²SCAN in our DFT code: both charges' relaxations, the points of both curves, and the searches for lower electronic states (216 atoms): 242 s on one H100.", "DD-r²SCAN relaxation of the perfect supercell, and band edges in the primitive cell, in our DFT code (216 atoms): 15 s on one H200.", "HISS in our DFT code: both charges' relaxations, the points of both curves, and the searches for lower electronic states (216 atoms): 252 s on one H100.", "HISS relaxation of the perfect supercell, and band edges in the primitive cell, in our DFT code (216 atoms): 27 s on one H200.", "r²SCAN in our DFT code: both charges' relaxations, the points of both curves, and the searches for lower electronic states (216 atoms): 737 s on 32 vCPUs (Intel Xeon 6975P-C).", "r²SCAN relaxation of the perfect supercell, and band edges in the primitive cell, in our DFT code (216 atoms): 27 s on 32 vCPUs (Intel Xeon)."]}